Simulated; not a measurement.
{"formula": "YbAuSi", "space_group": "Imm2", "property": "Bader charges", "method": {"name": "r²SCAN, with Bader's analysis of the density", "program": "our DFT code", "known_error": "In our tests on over 100 crystals, our DFT code's and VASP's mean charges of an element differed by 0.01 e in the median, and by about 0.3 e at most, in perchlorates, where our DFT code's match a calculation with all the electrons."}, "notes": ["A Bader charge is not an oxidation state: in a salt it's usually smaller, and in an alloy it also counts how the atoms share the space.", "Our own script averages the atoms' charges, and gives any maximum of the density on a bond between two like atoms of a non-metal or metalloid to those atoms.", "Electrons between the atoms, as in an electride, count as an atom's unless the density has a maximum there.", "The values leave out spin–orbit coupling.", "The remaining notes are on the crystal's structure and ground state.", "r²SCAN binds trivalent Yb too weakly, by about 0.6 eV for each Yb atom beyond its usual error, and divalent YbCl₂ by 0.4, in our tests against measurement. It also puts Yb's filled 4f levels too high, which narrows the gap of a compound of divalent Yb or closes it."], "caution": "The crystal's structure or ground state is in some doubt; see the notes after the results.", "values": {"mean_charges_e": {"Yb": 1.44, "Au": -1.26, "Si": -0.18}, "mean_basin_volumes_Å3": {"Yb": 15.4, "Au": 25.0, "Si": 18.1}}, "structure": {"cell": {"a": 4.4, "b": 7.039, "c": 7.563}, "sites": [["Yb", "2a", 0, 0, 0], ["Yb", "2b", 0, 0.5, 0.07], ["Au", "4d", 0, 0.2231, 0.3706], ["Si", "4d", 0, 0.3165, 0.7014]], "relaxed_in": "r²SCAN", "starting_structure": "a measured one from the Crystallography Open Database"}, "ground_state": {"method": "r²SCAN", "program": "our DFT code", "energy_above_hull_meV_per_atom": 0, "magnetic_order": "none"}, "notes_on_the_results": {"notes": ["The remaining notes are on the crystal's structure and ground state.", "Spin–orbit coupling takes the ground state's density of states at the Fermi level from 0.52 to 1.14 per eV per atom. So large a change may come from a sharp peak, and is then unreliable."]}, "run_times": {"this_property": ["Our DFT code, r²SCAN single point with Bader charges (6 atoms, 768 k-points): 47 s on 4 vCPUs (AMD EPYC)."]}}